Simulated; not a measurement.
{"formula": "Ho2CdS4", "space_group": "Fd-3m", "property": "quasiparticle band gap", "method": {"name": "G₀W₀ from r²SCAN, without phonons or spin–orbit coupling", "program": "our DFT code", "known_error": "In our tests on six semiconductors with 4f electrons in the core, G₀W₀ from r²SCAN missed the measured optical gap by up to 0.5 eV, either way."}, "notes": ["The 4f electrons of Ho are held in the core, so this is the gap between the other bands, and any 4f level inside it is missed. There is no harder PAW file with that core, so every run has the usual one for Ho.", "Excitons absorb light below this gap: by some tens of meV in a covalent semiconductor, by up to several tenths of an eV in an oxide, and by 1 to 4 eV where molecular ions or separate groups, such as NO₂⁻ or VO₄³⁻, hold them.", "Our DFT code gives the quasiparticle levels, and our own scripts extrapolate them in plane waves and k-points and interpolate them onto a denser mesh of k-points.", "The remaining notes are on the crystal's structure and ground state.", "Ho is calculated as trivalent, with its 4f electrons held in the core, so their moment and levels are left out. Its PAW file is pslibrary's, regenerated with an added f projector that was set by agreement with VASP."], "values": {"band_gap_eV": 2.64, "gap_type": "direct", "valence_top_at": "Γ", "conduction_bottom_at": "Γ", "least_direct_gap_eV": 2.64, "numerical_error_eV": 0.06, "quasiparticle_weight_at_valence_top": 0.77, "quasiparticle_weight_at_conduction_bottom": 0.81, "gap_between_the_same_states_in_r²SCAN_eV": 1.53, "gap_between_the_same_states_with_bare_exchange_eV": 8.1}, "structure": {"origin_choice": 2, "cell": {"a": 11.147}, "sites": [["Ho", "16c", 0, 0, 0], ["Cd", "8b", 0.375, 0.375, 0.375], ["S", "32e", 0.243, 0.243, 0.243]], "relaxed_in": "r²SCAN+rVV10", "starting_structure": "a calculated one from the Materials Project"}, "ground_state": {"method": "r²SCAN+rVV10", "program": "our DFT code", "energy_above_hull_meV_per_atom": 4, "band_gap_eV": 1.5, "magnetic_order_without_4f_moments": "none"}, "notes_on_the_results": {"notes": ["G₀W₀ starts from r²SCAN without rVV10, whose gap on this structure is 1.53 eV.", "On 32 k-points, with the screening and the empty bands cut off at 100 eV, G₀W₀'s gap is an unconverged 2.44 eV. Extrapolating the mesh, from 16 and 32 points, changes that by +0.01 eV. Extrapolating the basis, by runs with harder PAW files and cutoffs of up to 260 eV on a coarser mesh, and by a remainder that is fitted to higher cutoffs in small cells, changes it by +0.20 eV. The numerical error is about ±0.06 eV, mostly from the basis."]}, "run_times": {"this_property": ["Our DFT code, G₀W₀@r²SCAN quasiparticle energies with their ground state, 5 runs (14 atoms): from 12 s (1 k-point, 852 bands, 100 eV screening cutoff) to 52 s (16 k-points, 852 bands, 100 eV screening cutoff) on 4 vCPUs (Intel Xeon), summing to 2.6 min.", "Our DFT code, G₀W₀@r²SCAN quasiparticle energies with their ground state, 2 runs (14 atoms): 33 s (32 k-points, 852 bands, 100 eV screening cutoff) and 65 s (1 k-point, 3,363 bands, 260 eV screening cutoff) on 16 vCPUs (Intel Xeon).", "Our DFT code, r²SCAN+rVV10 single point with band energies, 2 runs (14 atoms, 3×3×3 k-mesh, bands at 1 k-point): 7 to 8 s each on 4 vCPUs (Intel Xeon).", "Together these used 38 vCPU-minutes."]}}